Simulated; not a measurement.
{"formula": "Fe5Si2B", "space_group": "I4/mcm", "property": "Bader charges", "method": {"name": "r²SCAN, with Bader's analysis of the density", "program": "our DFT code", "known_error": "In our tests on over 100 crystals, our DFT code's and VASP's mean charges of an element differed by 0.01 e in the median, and by about 0.3 e at most, in perchlorates, where our DFT code's match a calculation with all the electrons."}, "notes": ["Sites are numbered by element in the order of the structure's list, and are given only where an element's atoms differ by 0.05 e or more.", "A Bader charge is not an oxidation state: in a salt it's usually smaller, and in an alloy it also counts how the atoms share the space.", "Our own script averages the atoms' charges, and gives any maximum of the density on a bond between two like atoms of a non-metal or metalloid to those atoms.", "Electrons between the atoms, as in an electride, count as an atom's unless the density has a maximum there.", "The remaining notes are on the crystal's structure and ground state.", "r²SCAN puts the magnetic metals Cr, Fe and Co too low in energy beside many of their compounds, so one that has been made can seem unstable, most of all where that element is among its competing phases.", "r²SCAN can give a metal moments that are too large, or that the real one lacks, and can choose the wrong order."], "values": {"mean_charges_e": {"Fe": 0.17, "Si": -0.12, "B": -0.61}, "charges_of_unlike_sites_e": {"Fe1": 0.06, "Fe2": 0.2}, "mean_basin_volumes_Å3": {"Fe": 10.3, "Si": 12.1, "B": 8.4}}, "structure": {"cell": {"a": 8.72, "c": 4.414}, "sites": [["Fe", "4b", 0, 0.5, 0.25], ["Fe", "16k", 0.0692, 0.2092, 0], ["Si", "8h", 0.1692, 0.6692, 0], ["B", "4a", 0, 0, 0.25]], "relaxed_in": "r²SCAN", "starting_structure": "a calculated one from the Materials Project"}, "ground_state": {"method": "r²SCAN", "program": "our DFT code", "energy_above_hull_meV_per_atom": 46, "magnetic_order": "antiferromagnetic"}, "run_times": {"this_property": ["Our DFT code, r²SCAN single point with Bader charges (32 atoms, 324 k-points, spin-polarised): 2.1 min on 16 vCPUs (AMD EPYC)."]}}